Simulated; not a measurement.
{"formula": "Sc2ZrRh5B2", "space_group": "P4/mbm", "property": "optical response and colour of a metal", "method": {"name": "r²SCAN", "program": "dft", "known_error": "In our tests on 21 metals, its reflectance near 633 nm missed the measured one by 4 percentage points in the median, but by 19 to 28 in copper, TiN and AuAl₂, and in an earlier test by 38 in VN."}, "notes": ["The spectrum is that of independent particles, without local fields or spin–orbit coupling. The free electrons' damping isn't calculated, but taken as 0.1 eV. The transitions between bands are smeared by 0.1 eV, and their lifetimes, which would smooth peaks and dips, are left out.", "A reflectance is a flat surface's at normal incidence, and the colour is that of its mirror reflection in daylight. They and ε are means over polarisations. The film is free-standing and has that mean ε, and the sunlight is AM1.5G. The sphere is far smaller than the wavelength, and a value for a range is a mean over photon energy. The dip is the lowest clear local minimum from 390 to 750 nm, and its place is only rough.", "The lowest plasmon is taken as the first energy at which ε₁ rises through zero with an ε₂ under 2, or under 5 if that zero is sharp. The strongest peak of energy loss can lie far higher. Over 8 eV ε₁ often grazes zero, so the plasmon can be many eV wide, and another zero could have counted. Its energy hasn't been tested against measurement."], "caution": "Some of these results are doubtful; see the notes after them.", "values": {"unscreened_plasma_energy_of_free_electrons_eV": 3.61, "least_unscreened_plasma_energy_over_polarisations_eV": 1.49, "polarisation_of_plasmon_and_onset": "along c", "lowest_plasmon_eV": 13.92, "interband_onset_eV": null, "reflectance_percent": {"450 nm": 45, "550 nm": 45, "633 nm": 46, "650 nm": 46}, "permittivity_at_633_nm": {"ε1": 5.1, "ε2": 17}, "dip_in_reflectance": {"wavelength_nm": 520, "reflectance_percent": 44}, "interband_ε2": {"0.5 eV": 55, "0.75 eV": 50, "1 eV": 29, "1.25 eV": 22, "1.5 eV": 19, "2 eV": 16, "3 eV": 16, "5 eV": 14}, "colour_CIELAB": {"L*": 73, "a*": 1, "b*": 0, "C*": 1}, "sunlight_absorbed_by_an_opaque_piece_percent": 46, "daylight_through_a_10_nm_film_percent": 28, "width_of_hyperbolic_range_eV": 0.0, "absorption_of_a_small_sphere_in_water_um2_per_um3": {"400 to 700 nm": 13, "700 to 1350 nm": 5.5}, "mean_interband_ε2_from_800_to_2500_nm": 35}, "structure": {"cell": {"a": 9.406, "c": 3.176}, "sites": [["Sc", "4g", 0.1735, 0.6735, 0], ["Zr", "2a", 0, 0, 0], ["Rh", "2c", 0, 0.5, 0.5], ["Rh", "8j", 0.072, 0.2233, 0.5], ["B", "4g", 0.3789, 0.8789, 0]], "relaxed_in": "r²SCAN", "starting_structure": "a calculated one from the Alexandria database"}, "ground_state": {"method": "r²SCAN", "program": "dft", "energy_above_hull_meV_per_atom": 39, "magnetic_order": "none"}, "notes_on_the_results": {"notes": ["The free electrons' plasma energy is 3.61 eV (1.5 across c and 5.9 along c). The plasmon is given for light polarised along c, where the crystal conducts best. That polarisation's ε₁ first rises through zero at 1.87 eV, but with an ε₂ of 9.0 that is too damped to count as a plasmon. The lowest zero that is sharp, or has little loss, is the plasmon at 13.92 eV.", "For light polarised along c, the ε₂ of the transitions between bands is already over 1 at 0.3 eV, the lowest energy that is looked at, so no onset is given. A clear window, in which it stays under 1 just above the plasmon, is looked for only where the plasmon lies under 5 eV.", "At 633 nm, depending on the polarisation, it reflects 49% across c and 39% along c, a contrast of 10 points.", "The absorption of a small sphere of it in water has no strong, clear peak between 0.5 and 5 eV, but rises to 39 μm² per μm³ by 5 eV. The sphere's plasmon needs ε₁ near −3.5 and a small ε₂.", "From 0.3 eV, the lowest energy that is looked at, to 1.87 eV, ε₁ is negative for one polarisation and positive for another, and that is the widest of several such stretches. But to count as hyperbolic it has to be larger in size than ε₂ in both, and no such range is 0.05 eV wide. Within that stretch it comes nearest at 0.48 eV, where ε is 33 + 53i across c and −100 + 87i along c.", "Its free electrons move almost only along one direction. Such a metal often opens a gap by a Peierls distortion, which needs a larger cell or less symmetry than the relaxation allows."]}, "run_times": {"this_property": ["r²SCAN single point with independent-particle optics (20 atoms, 224 k-points, 112-point k-mesh for the optics, 298 bands, k·p interpolation between the k-points): 4.4 min on 4 vCPUs (Intel Xeon)."]}}